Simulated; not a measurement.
{"formula": "La3Ni7Rh2", "space_group": "R-3m", "property": "magnetic ground state among collinear orders", "method": {"name": "r²SCAN", "program": "dft", "known_error": "On metals of V to Ni other than oxides and halides in our tests, it told rightly whether a magnet has a net moment or is an antiferromagnet in 82 of 96, made strong magnets' net moments 14% too large on average, and gave moments to 13 of 22 that have no magnetic order. Its competing phases and elements may have used any of our builds. Put on one zero, their energies agreed within 0.13 meV per atom in nine of ten, but about one magnetic run in fifty ended in another state."}, "notes": ["The moments are spins alone, and a site's is that within a sphere whose radius is about 0.4 of its atom's shortest bond.", "A label such as La2 counts that element's sites, in the structure's order.", "Moments that are too large can reverse the polarisation's sign, as they do in iron.", "In our tests r²SCAN made most magnetic metals' net moments too large, a few by over half. A weak moment can be several times too large, and even a large one may not be real."], "caution": "Some of these results are doubtful; see the notes after them.", "structure": {"cell": {"a": 5.064, "c": 25.5}, "sites": [["La", "3a", 0, 0, 0], ["La", "6c", 0, 0, 0.1382], ["Ni", "3b", 0, 0, 0.5], ["Ni", "18h", 0.1651, 0.8349, 0.4167], ["Rh", "6c", 0, 0, 0.3305]], "relaxed_in": "r²SCAN", "starting_structure": "a calculated one from the Open Quantum Materials Database"}, "values": {"magnetic_order": "ferromagnetic", "kind_of_order_is_decided_in_this_method": false, "net_moment_μB_per_formula_unit": 2.27, "magnetisation_T": 0.14, "site_moments_μB": {"La2": -0.07, "Ni1": 0.12, "Ni2": 0.32, "Rh": 0.44}, "spin_polarisation_at_fermi_level_percent": -41, "list_of_orders": [{"order": "parallel spins", "energy_meV_per_magnetic_atom": 0}, {"order": "spins opposed in all of the Ni2–Ni2 pairs at 4.49 Å and none at 5.06 Å", "energy_meV_per_magnetic_atom": 2.7}, {"order": "spins opposed in 2/3 of the Ni2–Ni2 pairs at 5.06 Å (0.2 μB on only 1/3 of the Ni and 0.1 μB on Rh)", "energy_meV_per_magnetic_atom": 13.8}, {"order": "no moments", "energy_meV_per_magnetic_atom": 16.4}]}, "ground_state": {"method": "r²SCAN", "program": "dft", "energy_above_hull_meV_per_atom": 98}, "notes_on_the_results": {"notes": ["By their coarse meshes of k-points, the list's energies can be several meV off.", "The polarisation is averaged over about 0.1 eV, and is negative since it favours the minority spin.", "The magnetic order is undecided, since the lowest states are too close to rank with confidence. One of them has opposed spins and no net moment, and the values are for another. DFT often gives a metal weak moments that the real one lacks, so this one's may not be real.", "This is the lowest state found from 35 collinear starts. The list's distances and energies, per magnetic atom, are from rougher runs with fewer k-points, on the structure relaxed from parallel spins. With the full k-points, and relaxed only where that promised a gain, the best other state lies 2.4 meV per magnetic atom higher. The atoms that count as magnetic here are 6/7 of the Ni and all of the Rh.", "The ground state leaves out spin–orbit coupling, which is strong on Rh, and can change or remove the moments, and with them the order and any gap."]}}